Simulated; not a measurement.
{"formula": "Fe2CoSn", "space_group": "F-43m", "property": "magnetocrystalline anisotropy and orbital moments", "method": {"name": "r²SCAN with spin–orbit coupling, by second variation with a local stand-in for r²SCAN's exchange–correlation kernel in the spins' response", "program": "dft", "known_error": "We haven't tested its orbital moments against measurements."}, "notes": ["Orbital moments are means over a site's atoms, within atomic spheres, in second variation, and positive where parallel to the atom's spin.", "The finest k-mesh has 729 points, with 43 empty bands and a smearing of 0.1 eV.", "An element's sites are numbered as they come in the structure.", "The remaining notes are on the crystal's structure and ground state.", "r²SCAN puts the magnetic metals Cr, Fe and Co too low in energy beside many of their compounds, so one that has been made can seem unstable, most of all where that element is among its competing phases. r²SCAN puts grey tin, the reference for Sn, about 0.1 eV per atom too far below white tin, the metal (against the real difference in Mehl et al., arXiv:2010.07168). So a metal's formation energy can be about 0.1 eV too high for each Sn atom, as our fit to measured intermetallics also finds, with a wide scatter. That changes its energy above the hull only where elemental Sn is a competing phase.", "r²SCAN can give a metal moments that are too large, or that the real one lacks, and can choose the wrong order."], "structure": {"cell": {"a": 5.972}, "sites": [["Fe", "4a", 0, 0, 0], ["Fe", "4c", 0.25, 0.25, 0.25], ["Co", "4b", 0.5, 0.5, 0.5], ["Sn", "4d", 0.75, 0.75, 0.75]], "relaxed_in": "r²SCAN", "starting_structure": "a calculated one from the Open Quantum Materials Database"}, "values": {"anisotropy_constant_MJ_per_m3": null, "spin_magnetisation_T": 1.4, "orbital_moments_μB": {"spins along a": {"Fe1": 0.06, "Fe2": 0.043, "Co": 0.067}}}, "ground_state": {"method": "r²SCAN", "program": "dft", "energy_above_hull_meV_per_atom": 194, "magnetic_order": "ferromagnetic"}, "notes_on_the_results": {"notes": ["Spin–orbit coupling is added to the collinear state by second variation. In r²SCAN the spin moments within atomic spheres are Fe1 2.38, Fe2 2.95, Co 1.44, Sn −0.05 μB.", "The crystal and its order are cubic, so to second order in the coupling no direction is favoured. The fourth-order constant that is left isn't calculated. In a metal it is usually some hundredths of a MJ/m³, but can be much more where an atom has a large orbital moment."]}, "run_times": {"this_property": ["r²SCAN single point with force-theorem magnetic anisotropy (4 atoms, 9×9×9 k-mesh, spin-polarised): 30 s on 4 vCPUs (AMD EPYC)."]}}